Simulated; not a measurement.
{"formula": "Li2B6O9F2", "space_group": "Cc", "property": "point defect", "of": {"defect": "N on O's site", "site": ["O", "4a", 0.1549, 0.4178, 0.868]}, "method": {"name": "r²SCAN supercell at one k-point, searched from several starting structures in PBEsol, corrected for its size, and set against HSE06's band edges", "program": "VASP 6.6.1, with our DFT code for the band edges and the permittivity, and pydefect 0.10.1 for the correction", "known_error": "Twenty-four acceptors' levels were 0.26 eV from measured ones on average, and mostly too deep; formation energies were 0.5 eV off for Schottky and Frenkel pairs, nearly all in halides, and a like calculation of neutral oxygen vacancies was 0.8 eV off."}, "notes": ["Only the nearest neighbours are listed, so longer bonds may be left out.", "The remaining notes are on the crystal's structure and ground state.", "The gap in r²SCAN is typically 20 to 30% too narrow, by our tests."], "caution": "Some of these results are doubtful; see the notes after them.", "values": {"stable_charges": null, "transition_levels": null, "formation_energy_with_fermi_level_at_valence_band_top_eV": null, "formation_energy_with_fermi_level_in_mid_gap_eV": null}, "structure": {"cell": {"a": 4.817, "b": 16.19, "c": 10.027, "beta": 91.91}, "sites": [["Li", "4a", 0, 0.036, 0], ["Li", "4a", 0.0807, 0.2545, 0.17], ["B", "4a", -0.007, 0.0951, 0.707], ["B", "4a", 0.039, 0.3683, 0.6027], ["B", "4a", 0.2295, 0.2573, 0.4608], ["B", "4a", 0.245, 0.4663, 0.765], ["B", "4a", 0.3429, 0.1634, 0.8754], ["B", "4a", 0.4835, 0.148, 0.3419], ["O", "4a", 0.0235, 0.269, 0.3651], ["O", "4a", 0.1549, 0.4178, 0.868], ["O", "4a", 0.1813, 0.153, 0.7664], ["O", "4a", 0.192, 0.4442, 0.6355], ["O", "4a", 0.2514, 0.3057, 0.5701], ["O", "4a", 0.342, 0.1174, 0.9892], ["O", "4a", 0.3822, 0.1636, 0.2157], ["O", "4a", 0.3951, 0.4656, 0.3027], ["O", "4a", 0.4248, 0.1974, 0.4483], ["F", "4a", 0.1241, 0.054, 0.6004], ["F", "4a", 0.2654, 0.3597, 0.1516]], "relaxed_in": "r²SCAN", "starting_structure": "a calculated one from the Materials Project"}, "ground_state": {"method": "r²SCAN", "program": "our DFT code", "energy_above_hull_meV_per_atom": 0, "magnetic_order": "none"}, "notes_on_the_results": {"notes": ["Charges from +1 to −1 were calculated, in a supercell of 114 atoms whose images lie 10.9 Å apart. There, at one mean-value k-point, away from Γ, VASP relaxed eleven defect structures with PBEsol, and then, with r²SCAN, the best at each charge that the defect held. A relaxation stops, often at its first step in the second functional, once it is predicted to gain under 4 meV more in the first or 8 meV in the second, and that gain is counted. One that runs out of steps may have up to 50 meV left. The size correction (after Kumagai and Oba) uses a static permittivity of 4.5 to 4.9 by axis. Of three sites it is on the one that is lowest at a charge of −1, by 0.04 and 0.38 eV in PBEsol. Its other charges were started only there, and on another site its levels may differ. Of the nine sites that O has, only three were calculated.", "The band edges are HSE06's, by our DFT code, 8.1 eV apart. Aligned by the mean electrostatic potential, HSE06's valence-band top lies 0.85 eV below r²SCAN's, and its conduction-band bottom 0.34 eV above r²SCAN's, whose gap is 6.93 eV with the supercell's settings. Unless it is said below, a deep level stays put while those edges move, so its depth changes by that edge's shift.", "The defect's levels aren't settled, since at a charge of +1 a run didn't finish or didn't settle.", "The study goes on without counting those runs of the defect, so none of the numbers below is settled. As the Fermi level rises through the gap, the defect's charge goes from +1 to 0, then −1. (+1/0) lies 0.94 eV above the valence-band top and 7.18 eV below the conduction-band bottom. (0/−1) lies 3.63 eV above the valence-band top and 4.48 eV below the conduction-band bottom. A missing state could only deepen the acceptor level.", "At a charge of −1, it has 2 B at 1.39 Å and 1 Li at 1.93 Å, where O had 2 B at 1.37 Å, and one Li atom has moved 0.8 Å towards the defect's site. At a charge of 0, with one unpaired electron and 79% of the atoms' spin on one N, it has 2 B at 1.42 Å, where O had 2 B at 1.37 Å, and lies 0.5 Å off the site. At a charge of +1, it has 2 B at 1.39 to 1.46 Å and 1 O at 1.69 Å, where O had 2 B at 1.37 Å, and lies 0.6 Å off the site.", "Formation energy, not settled: 2.43 eV with the Fermi level in mid-gap (1.91 eV at the valence-band top and −1.63 eV at the conduction-band bottom), under the conditions of growth that favour the defect most, with chemical potentials, counted from the elements at 0 K, of −1.03 eV for N and −3.10 eV for O, in equilibrium with N₂ gas at 1000 K and 1 bar, solid LiF from the Materials Project and solid BN from the Materials Project. Where the energy is below zero, the defect would form until it had moved the Fermi level.", "At a charge of 0 the defect can capture an electron from the conduction-band bottom, which frees 4.48 eV. Its luminescence isn't settled, since its levels aren't, so these numbers are only for information. The atoms then move, by 4.5 amu^½ Å in mass-weighted distance, and give 1.88 eV to phonons, so the emission peaks at 2.60 eV. Of that relaxation, 0.46 eV is the correction for the cell's size, mostly for the ions' polarisation beyond it. The motion and its forces are only those within the cell. By the forces that set off that motion, the phonons' mean energy is 105 meV, and so the Huang–Rhys factor is 18. That makes the band 1.05 eV wide at half its height in the cold, and 1.06 eV at 300 K. The two states' parabolas cross 0.90 eV up, which is the classical barrier to capture without light. Any error in HSE06's gap passes into these energies.", "At a charge of +1 at least one starting structure didn't settle, or rearranged the whole cell, and is left out."]}, "run_times": {"this_property": ["Our DFT code, r²SCAN single point (38 atoms, 30 k-points): 26 s on 4 vCPUs (Intel Xeon).", "Our DFT code, HSE06 single point with band energies (38 atoms, 20 k-points, bands at 1 k-point): 94 s on 16 vCPUs (AMD EPYC).", "Our DFT code, r²SCAN single point with band energies (38 atoms, 48 k-points, bands at 4 k-points): 9 s on 16 vCPUs (AMD EPYC).", "Our DFT code, r²SCAN DFPT Γ-point phonons, permittivity and Born charges with their ground state (38 atoms, 30 k-points, further k-points of its own for the field's response): 99 s on 16 vCPUs (AMD EPYC).", "pydefect, finite-size charge corrections, 11 runs: 2 to 3 s each on 4 vCPUs, summing to 24 s.", "Its runs, timed or not, include those on the perfect crystal, and any on an element, but not those behind its hull of competing phases."]}}